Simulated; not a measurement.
{"formula": "K3Mo10O30", "space_group": "C2/m", "property": "the elastic constants, and the bulk, shear and Young's moduli, in a hybrid", "method": {"name": "small strains in a hybrid, starting from the crystal as relaxed in r²SCANh", "program": "dft", "run_in": "r²SCANh", "as_run": ["The DFT code strained the relaxed crystal in r²SCANh. Its stresses aren't corrected for its coarse k-mesh, since we make no such correction for a magnetic insulator."], "by_quantity": ["bulk modulus: r²SCANh, Hill's mean"], "in_general": "The crystal is strained slightly along each independent direction, in the hybrid that relaxed it and its own magnetic order. Each cell's atoms are relaxed on a coarse k-mesh, and r²SCAN's change of stress on a fine one corrects for that, except in a magnetic or correlated insulator, or where a strain nearly closes r²SCAN's gap. The moduli are Hill's means at 0 K. The DFT code relaxes the crystal and each strained cell's atoms, and gives the stresses. Our own scripts combine them and fit the constants."}, "notes": ["The DFT code strained the relaxed crystal in r²SCANh. Its stresses aren't corrected for its coarse k-mesh, since we make no such correction for a magnetic insulator."], "caution": "Some of these results are doubtful; see the notes after them.", "structure": {"cell": {"a": 18.466, "b": 7.512, "c": 9.992, "beta": 118.79}, "sites": [["K", "2a", 0, 0, 0], ["K", "4i", 0.3143, 0, 0.7762], ["Mo", "4i", 0.275, 0, 0.3274], ["Mo", "8j", 0.0784, 0.2443, 0.4554], ["Mo", "8j", 0.1386, 0.2505, 0.8469], ["O", "4e", 0.25, 0.25, 0], ["O", "4i", 0.0791, 0, 0.4886], ["O", "4i", 0.1417, 0, 0.829], ["O", "4i", 0.1828, 0, 0.1651], ["O", "4i", 0.2514, 0, 0.4721], ["O", "4i", 0.3444, 0, 0.1886], ["O", "4i", 0.4117, 0, 0.5079], ["O", "8j", 0.0379, 0.2546, 0.6467], ["O", "8j", 0.0903, 0.2795, 0.9505], ["O", "8j", 0.0993, 0.2439, 0.3094], ["O", "8j", 0.1844, 0.2582, 0.6587]], "relaxed_in": "r²SCANh", "starting_structure": "a measured one from the Crystallography Open Database"}, "values": {"bulk_modulus_in_GPa": 52, "shear_modulus_in_GPa": 36, "Young's_modulus_in_GPa": 87}, "notes_on_the_results": {"notes": ["Elastic constants in GPa (atoms relaxed under strains of about 1%, x along a and y in the plane of a and b): C₁₁ = 49.6, C₁₂ = 25.0, C₁₃ = 34.3, C₂₂ = 269, C₂₃ = 28.9, C₃₃ = 117, C₄₄ = 39.1, C₅₅ = 36.3, C₆₆ = 28.7, C₁₅ = 14.3, C₂₅ = 0.4, C₃₅ = 37.4, C₄₆ = 12.1.", "A polycrystal, by Hill's mean: bulk modulus 52.2 GPa, shear modulus 35.6 GPa, Young's modulus 87.0 GPa, Poisson's ratio 0.22. The crystal is so anisotropic that the mean is only a rough guide, since Reuss's and Voigt's bounds put the bulk modulus between 36.4 and 68.0 GPa and the shear modulus between 27.2 and 44.0 GPa."]}, "run_times": {"this_calculation": ["r²SCANh relaxation in a fixed cell for the elastic constants, 9 runs (43 atoms, 12 k-points, spin-polarised): from 22 min (8 steps) to 74 min (13 steps) on 32 vCPUs, summing to 5.7 h."]}}